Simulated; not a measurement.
{"guest": "F", "face": "Mo₃Si(110)", "about": "F on the face and between the atoms under it. That bears on whether it gathers at the face of a growing film of Mo3Si, or is buried in it. The face was cut from the crystal with a = 4.89 Å, with Si outermost.", "coverage": "1 F atom in the cell, or 1.5 on each nm²", "method": "Plane-wave PAW DFT in VASP 6.6.1, with its usual datasets at 450 eV. rev-vdW-DF2 made the structures, from the proposals of the learned potential PET-MAD. RPBE, BEEF-vdW and r²SCAN+rVV10 are single points on those, with all lengths scaled to each one's own lattice. The face is an ideal one, in a small cell with no other defect, and energies are electronic unless they say otherwise. The slab is Mo36Si16, 10.1 Å thick with its lowest 16 atoms held, in a cell of 0.68 nm² by 23.9 Å. Its k-mesh is 3×3 for structures and 4×4 shifted for energies, which are extrapolated from a Gaussian smearing of 0.2 eV, and have a dipole correction. The slab's runs have no spin, and each state was tested for a magnet from one start in rev-vdW-DF2. Against rev-vdW-DF2's, lengths are +0.8% in RPBE, +0.4% in BEEF-vdW, -0.2% in r²SCAN+rVV10. A depth is measured from the surface that a ball of radius 4 Å traces as it rolls over the film's nuclei. An atom is on the face where that is negative, shallow down to 2.15 Å, and deep from there to 4.3 Å.", "search": "PET-MAD relaxed 204 starts of the atom, on the face and under it, and found 15 minima that leave the other atoms on their sites. DFT relaxed the lowest few of each zone, and also started in up to three shallow holes where PET-MAD has no minimum. A zone's state is the lowest that ended there. Any structure in which whole planes of the film had slid was set aside, even if lower, since these values are for the unfaulted film. PET-MAD then tried 44 bands between near minima, and 48 pushes of the atom. A top is the highest saddle that DFT converged on the lowest route that was found between two states, and was followed down on both sides. A route may begin at any site on the face whose depth is less than −0.8 Å, since moves along the face are taken to be easier. A lower state or route may exist, and a hop this near the face needn't have the bulk's barrier. Last, as a test, each buried state with a film atom over 0.6 Å off its clean site was shaken at random, by about 0.08 Å an atom, and relaxed again. One such shake can miss an unstable state.", "known_errors": ["Our check against measurements, mostly quoted ones, had only lone atoms in pure metals, with no halogen and only two on a lattice site. It added the interstitials' zero-point energies. For the deepest H's energy against the enthalpy of solution in the bulk, in 14 cases (H), rev-vdW-DF2 was off by a mean 0.11 eV (24% of their mean size), and by 21% in the changes between them, which met our mark. The first figure is 42% in RPBE, 52% in BEEF-vdW and 23% in r²SCAN+rVV10. For the face's state against the deepest, beside the enthalpy of segregation, in 15 cases (C, S, Si and H), rev-vdW-DF2 was off by a mean 0.29 eV (23% of their mean size), and by 56% in the changes between them, which missed our mark. The first figure is 25% in RPBE, 25% in BEEF-vdW and 30% in r²SCAN+rVV10. Those on a lattice site were off by 0.70 eV (50%) and 0.75 eV (79%), against measurements that we had marked beforehand as weak.", "For the barriers against measured ones, most of which are of diffusion in the bulk and were set beside the inner hop's, in 15 cases (C, H, N and O), rev-vdW-DF2 was off by a mean 0.24 eV (18% of their mean size), and by 34% in the changes between them, which missed our mark. The first figure is 17% in RPBE, 19% in BEEF-vdW and 19% in r²SCAN+rVV10.", "In random samples, the differences between a case's states and tops moved by a mean 0.01 eV (1% of their mean size) and at most 0.10 eV, in 174 cases, with two more k-points each way in rev-vdW-DF2. Lone atoms' formation energies then moved by a mean 0.01 eV (1% of their mean size) and at most 0.14 eV, in 171 cases. The Bader charges' grid wasn't tested.", "Our DFT code, a second code with its own datasets, differed on the energies between states and tops by a mean 0.02 eV (1% of their mean size) and at most 0.14 eV, in 122 cases, and in r²SCAN+rVV10 by a mean 0.02 eV (1% of their mean size) and at most 0.15 eV, in 122 cases. It didn't repeat the formation energies.", "On lattice sites, a larger slab moved those differences in rev-vdW-DF2 by a mean 0.11 eV (13% of their mean size) and at most 0.53 eV, in 18 cases, and the formation energies by a mean 0.09 eV (5% of their mean size) and at most 0.59 eV, in 20 cases.", "Between the atoms, a larger slab moved those differences in rev-vdW-DF2 by a mean 0.08 eV (4% of their mean size) and at most 0.37 eV, in 9 cases, and the formation energies by a mean 0.05 eV (4% of their mean size) and at most 0.20 eV, in 9 cases.", "With three times the starts, on the same potential, 1 of 119 states and 1 of 15 tops were new or over 0.05 eV lower."], "states": {"on the face": {"formation_energy_eV": {"from": "HF less ½ H2, in the gas", "rev-vdW-DF2": -1.16, "RPBE": -0.97, "BEEF-vdW": -1.16, "r²SCAN+rVV10": -1.22, "range": "0.25 eV, 22% of their mean size", "signs": "agree"}, "in_rev-vdW-DF2": {"depth_Å": -1.65, "height_over_the_clean_face's_outermost_atoms_Å": 1.75, "nearest_neighbours_Å": {"Si": [1.65]}, "bader_charge_e": -0.85, "largest_move_of_a_film_atom_Å": 0.17, "strain_energy_of_the_film_without_its_guests_on_the_structures_mesh_eV": 0.12, "wavenumbers_cm-1": "89 120 584", "it_and_its_neighbours_Å": "F 0.00 0.00 1.75; Si -0.33 0.22 0.15"}}, "shallow": {"formation_energy_eV": {"from": "HF less ½ H2, in the gas", "rev-vdW-DF2": 4.06, "RPBE": 4.57, "BEEF-vdW": 4.26, "r²SCAN+rVV10": 4.2, "range": "0.51 eV, 12% of their mean size", "signs": "agree"}, "energy_over_that_on_the_face_eV": {"rev-vdW-DF2": 5.22, "RPBE": 5.54, "BEEF-vdW": 5.41, "r²SCAN+rVV10": 5.42, "range": "0.32 eV, 6% of their mean size", "signs": "agree"}, "in_rev-vdW-DF2": {"depth_Å": 2.02, "height_over_the_clean_face's_outermost_atoms_Å": -2.82, "nearest_neighbours_Å": {"Si": [1.85], "Mo": [2.14, 2.21, 2.26]}, "bader_charge_e": -0.93, "largest_move_of_a_film_atom_Å": 0.71, "strain_energy_of_the_film_without_its_guests_on_the_structures_mesh_eV": 2.36, "wavenumbers_cm-1": "223 299 396", "it_and_its_neighbours_Å": "F 0.00 0.00 -2.82; Si -0.50 1.71 -3.31; Mo 0.39 -0.73 -0.85; Mo -1.29 -1.17 -4.17; Mo 1.80 -0.13 -4.18"}}, "deep": {"formation_energy_eV": {"from": "HF less ½ H2, in the gas", "rev-vdW-DF2": 4.13, "RPBE": 4.64, "BEEF-vdW": 4.35, "r²SCAN+rVV10": 4.25, "range": "0.51 eV, 12% of their mean size", "signs": "agree"}, "energy_over_that_on_the_face_eV": {"rev-vdW-DF2": 5.29, "RPBE": 5.61, "BEEF-vdW": 5.51, "r²SCAN+rVV10": 5.47, "range": "0.32 eV, 6% of their mean size", "signs": "agree"}, "in_rev-vdW-DF2": {"depth_Å": 3.81, "height_over_the_clean_face's_outermost_atoms_Å": -4.5, "nearest_neighbours_Å": {"Si": [1.85], "Mo": [2.07, 2.12, 2.12]}, "bader_charge_e": -0.92, "largest_move_of_a_film_atom_Å": 0.55, "strain_energy_of_the_film_without_its_guests_on_the_structures_mesh_eV": 2.04, "wavenumbers_cm-1": "333 369 494", "it_and_its_neighbours_Å": "F 0.00 0.00 -4.50; Si 0.31 -0.22 -2.68; Mo 1.17 -0.83 -5.99; Mo -2.05 -0.13 -4.99; Mo -0.56 1.98 -4.99"}}}, "barriers": {"rates": "By transition-state theory for one atom, at kT/h over the highest in free energy of the top and the two states, with no tunnelling or count of equivalent paths. Only that atom vibrates, harmonically and as in rev-vdW-DF2, with modes under 50 cm⁻¹ raised to that. At a top it has the two modes across its own motion.", "°C": [200, 300, 400], "from the face to the shallow state": {"route": "PET-MAD's route has 4 saddles, of which DFT tried the highest 3. DFT tried the tops of 2 routes.", "inward": {"barrier_eV": {"rev-vdW-DF2": 5.36, "RPBE": 5.64, "BEEF-vdW": 5.51, "r²SCAN+rVV10": 5.64, "range": "0.28 eV, 5% of their mean size"}, "rev-vdW-DF2_zero_point_change_to_the_top_eV": -0.02, "rev-vdW-DF2_prefactor_at_300_°C_per_s": "2.4e+12", "log10_rate_constant_per_s": {"rev-vdW-DF2": [-44.6, -34.6, -27.6], "RPBE": [-47.5, -37.0, -29.7], "BEEF-vdW": [-46.1, -35.9, -28.7], "r²SCAN+rVV10": [-47.5, -37.1, -29.7], "range": [2.9, 2.5, 2.1]}}, "outward": {"barrier_eV": {"rev-vdW-DF2": 0.14, "RPBE": 0.1, "BEEF-vdW": 0.1, "r²SCAN+rVV10": 0.22, "range": "0.12 eV, 86% of their mean size"}, "rev-vdW-DF2_zero_point_change_to_the_top_eV": -0.03, "rev-vdW-DF2_prefactor_at_300_°C_per_s": "8.6e+12", "log10_rate_constant_per_s": {"rev-vdW-DF2": [11.7, 11.9, 12.1], "RPBE": [12.2, 12.3, 12.4], "BEEF-vdW": [12.2, 12.3, 12.5], "r²SCAN+rVV10": [10.8, 11.2, 11.5], "range": [1.4, 1.1, 1.0]}}, "top_in_rev-vdW-DF2": {"depth_Å": 1.78, "height_over_the_clean_face's_outermost_atoms_Å": -2.18, "nearest_neighbours_Å": {"Mo": [2.06, 2.22, 2.41], "Si": [2.37]}, "bader_charge_e": -0.79, "largest_move_of_a_film_atom_Å": 1.39, "strain_energy_of_the_film_without_its_guests_on_the_structures_mesh_eV": 2.95, "wavenumbers_cm-1": "200 279", "it_and_its_neighbours_Å": "F 0.00 0.00 -2.18; Mo -0.21 -0.22 -0.14; Mo 1.18 1.72 -1.42; Si 2.09 -0.23 -3.29; Mo -0.21 1.38 -4.14"}, "minima_on_its_two_sides_in_rev-vdW-DF2": {"outer": {"is": "with one of the film's atoms moved by over 1.5 Å", "depth_Å": 1.72, "eV_against_the_top_on_the_structures_mesh": -0.07}, "inner": {"is": "shallow", "depth_Å": 1.79, "eV_against_the_top_on_the_structures_mesh": -0.01}}}, "from the shallow state to the deep state": {"route": "PET-MAD's route has 2 saddles, of which DFT tried the highest 2. DFT tried the tops of 2 routes.", "inward": {"barrier_eV": {"rev-vdW-DF2": 0.54, "RPBE": 0.54, "BEEF-vdW": 0.56, "r²SCAN+rVV10": 0.57, "range": "0.03 eV, 5% of their mean size"}, "rev-vdW-DF2_zero_point_change_to_the_top_eV": 0.0, "rev-vdW-DF2_prefactor_at_300_°C_per_s": "3.6e+12", "log10_rate_constant_per_s": {"rev-vdW-DF2": [6.8, 7.8, 8.5], "RPBE": [6.8, 7.8, 8.5], "BEEF-vdW": [6.5, 7.6, 8.3], "r²SCAN+rVV10": [6.4, 7.5, 8.3], "range": [0.4, 0.3, 0.2]}}, "outward": {"barrier_eV": {"rev-vdW-DF2": 0.48, "RPBE": 0.47, "BEEF-vdW": 0.47, "r²SCAN+rVV10": 0.52, "range": "0.05 eV, 10% of their mean size"}, "rev-vdW-DF2_zero_point_change_to_the_top_eV": -0.02, "rev-vdW-DF2_prefactor_at_300_°C_per_s": "6.2e+12", "log10_rate_constant_per_s": {"rev-vdW-DF2": [7.8, 8.7, 9.4], "RPBE": [7.9, 8.8, 9.4], "BEEF-vdW": [7.9, 8.8, 9.4], "r²SCAN+rVV10": [7.4, 8.4, 9.0], "range": [0.5, 0.4, 0.4]}}, "top_in_rev-vdW-DF2": {"depth_Å": 2.82, "height_over_the_clean_face's_outermost_atoms_Å": -3.63, "nearest_neighbours_Å": {"Si": [1.75], "Mo": [2.08, 2.11]}, "bader_charge_e": -0.95, "largest_move_of_a_film_atom_Å": 0.51, "strain_energy_of_the_film_without_its_guests_on_the_structures_mesh_eV": 2.4, "wavenumbers_cm-1": "433 494", "it_and_its_neighbours_Å": "F 0.00 0.00 -3.63; Si -1.62 -0.13 -2.98; Mo 1.04 1.74 -4.13; Mo 1.02 -1.77 -4.18"}, "minima_on_its_two_sides_in_rev-vdW-DF2": {"outer": {"is": "shallow", "depth_Å": 2.03, "eV_against_the_top_on_the_structures_mesh": -0.55}, "inner": {"is": "deep", "depth_Å": 3.61, "eV_against_the_top_on_the_structures_mesh": -0.35}}}}, "run_times": ["rev-vdW-DF2 single points on a crystal at several volumes in VASP (8 atoms): 710 s on 16 vCPUs (AMD EPYC).", "RPBE single points on a crystal at several volumes in VASP (8 atoms): 120 s on 16 vCPUs (AMD EPYC).", "BEEF-vdW single points on a crystal at several volumes in VASP (8 atoms): 517 s on 16 vCPUs (Intel Xeon).", "r²SCAN+rVV10 single points on a crystal at several volumes in VASP (8 atoms): 455 s on 16 vCPUs (AMD EPYC).", "a search with the learned potential PET-MAD, 6 runs (52 to 53 atoms): 37 to 1,830 s each on 16 vCPUs (AMD EPYC, Intel Xeon).", "rev-vdW-DF2 relaxation of a slab in VASP, with the learned potential PET-MAD choosing the steps, 15 runs (52 to 53 atoms): 652 to 7,097 s each on 16 vCPUs (AMD EPYC, Intel Xeon).", "rev-vdW-DF2 single point on a slab in VASP, with Bader's charges by critic2, 8 runs (52 to 53 atoms): 558 to 882 s each on 16 vCPUs (AMD EPYC, Intel Xeon).", "RPBE, BEEF-vdW and r²SCAN+rVV10 single points on a slab in VASP, 6 runs (52 to 53 atoms): 2,105 to 3,939 s each on 16 vCPUs (AMD EPYC, Intel Xeon).", "rev-vdW-DF2 test for spin in VASP (52 atoms): 1,137 s on 16 vCPUs (AMD EPYC).", "rev-vdW-DF2 test for spin, force constants of a guest, and single point without it in VASP, 5 runs (53 atoms): 2,383 to 4,279 s each on 16 vCPUs (AMD EPYC, Intel Xeon).", "rev-vdW-DF2 search for a saddle in VASP, with the learned potential PET-MAD choosing the steps, 7 runs (53 atoms): 1,157 to 1,838 s each on 16 vCPUs (AMD EPYC, Intel Xeon).", "rev-vdW-DF2 band between two minima in VASP, with the learned potential PET-MAD choosing the steps (53 atoms): 3,904 s on 32 vCPUs (Intel Xeon).", "rev-vdW-DF2 relaxations from a saddle's two sides in VASP, with the learned potential PET-MAD choosing the steps, 2 runs (53 atoms): 1,274 to 4,106 s each on 16 vCPUs (AMD EPYC).", "rev-vdW-DF2 relaxation of a molecule, and its single points in four functionals, in VASP, 2 runs (2 atoms): 132 to 278 s each on 16 vCPUs (AMD EPYC, Intel Xeon)."]}